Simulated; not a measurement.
{"conductor": "Ir (fcc)", "space_group": "Fm-3m (225)", "shape": "a free-standing (100) film", "atoms_in_the_bare_cut's_repeat": "Ir7", "nominal_thickness_nm_at_r²SCAN's_lattice": 1.35, "series": ["The (100) films of Ir (fcc)"], "about": "The ballistic conductance counts the channels that are open along the current, with the atoms at rest. It's the most that this perfect periodic structure could pass, with ideal contacts, and isn't a resistivity: a real line conducts far less once it's longer than a mean free path, and roughness can scatter its surface's states most.", "method": "Plane-wave PAW DFT in VASP, in r²SCAN, PBEsol, RPBE and PBEsol+SOC, at 450 eV, with the datasets Ir, about 15 Å of vacuum and no dipole correction. The structure is r²SCAN's, and in PBEsol and RPBE it's scaled evenly to that method's own bulk volume, without being relaxed again. PBEsol+SOC adds spin–orbit coupling to PBEsol's converged potential, without further self-consistency. The self-consistent run, which gives the work function, has a Gaussian smearing of 0.06 eV, and k-points that span 60 Å or more. In its fixed potential we took the bands and their slopes at 1329 k-points in r²SCAN, on a mesh that is 3 times as fine near the Fermi level. Our own script then continued each level linearly across its cell of that mesh, found the chemical potential at 300 K, and averaged the number of open channels over the electrons' energies. The bulk's values are calculated likewise, along the same direction. The nominal thickness is that of a layer that holds the conductor's atoms at the bulk's mean volume for an atom. The excess energy is at 0 K, over as much of the bulk crystal as its atoms make. 1 fΩ m² is 10⁻¹⁵ Ω m², and one quantum is 77.5 µS.", "structure_found_by": "It's a flat cut through the crystal. It keeps r²SCAN's bulk lattice along its plane, in the shortest repeat. PBEsol relaxed all its atoms, both as cut and from a shaken start with no symmetry. The shaken one ended no lower, to within 4 meV, so r²SCAN then relaxed the other. Longer repeats and other packings weren't searched, so it needn't be the lowest form, and a real film might reconstruct or break up. r²SCAN's relaxation has 0.1 eV of smearing, and k-points that span 40 Å or more. With those it also tried a start with parallel moments and one with mixed signs. No moment of 0.1 μB stayed that lowers the cell by 3 meV, so the final runs start with no spin.", "tests": "Our sums gave free electrons' exact conductance within 1% in one, two and three dimensions, but they can miscount at a node or a small gap, usually upwards, unless the mesh there is very fine. Several metals' bulk conductances are within about 1% of those that a second code, our DFT code, gave by another method, and CoSi's and CuAl2's within 3%. A finer mesh moved most tested bulks' by at most about 1%. In seven films, of Cu, Ru, Mo, NiAl, MoP, CoSi and NbAs, a cutoff of 600 eV, 5 Å more vacuum, denser k-points or a finer mesh for the bands moved r²SCAN's conductance by at most 1.1%, its excess energy by 0.4% and its work function by 0.03 eV (0.7%). ", "lab_check": "The conductance hasn't been checked against measurements. The work functions missed our check, on 24 clean faces of ten elements, in films of 1.5 nm or more, against Derry, Kern and Worth's recommended values (as arXiv:1902.07811 quotes them). On average r²SCAN's were 0.28 eV (5.9%) off, PBEsol's 0.20 eV (4.2%) and RPBE's 0.41 eV (8.7%), mostly too low, where our mark was 5%. Their changes between faces were 38 to 43% off, against a mark of 35%, though about 89% had the right sign.", "results": {"r²SCAN": {"ballistic_conductance_along": {"[011]": {"in_quanta_of_2e2_over_h_per_nm_of_width": 29.0, "per_area_of_the_cross_section_per_fOhm_m2": 1.67, "the_bulk's_per_fOhm_m2": 2.01, "over_the_bulk's": 0.832, "quanta_with_the_chemical_potential_shifted_by_eV": {"-0.2": 31.3, "-0.1": 30.2, "+0.1": 29.2, "+0.2": 30.9}, "conductivity_over_the_bulk's_if_all_states_had_one_lifetime": 0.672}, "[001]": {"in_quanta_of_2e2_over_h_per_nm_of_width": 30.2, "per_area_of_the_cross_section_per_fOhm_m2": 1.74, "the_bulk's_per_fOhm_m2": 2.02, "over_the_bulk's": 0.859, "quanta_with_the_chemical_potential_shifted_by_eV": {"-0.2": 31.9, "-0.1": 31.2, "+0.1": 30.6, "+0.2": 32.6}, "conductivity_over_the_bulk's_if_all_states_had_one_lifetime": 0.672}}, "density_of_states_at_the_chemical_potential_per_eV_and_atom_of_the_conductor": 0.996, "the_bulk's_density_of_states": 0.876, "work_function_eV": 5.65, "excess_energy_eV_per_atom": 0.415, "excess_energy_per_nominal_surface_J_m2": 3.14}, "PBEsol": {"lengths_scaled_by": 0.9951, "ballistic_conductance_along": {"[011]": {"in_quanta_of_2e2_over_h_per_nm_of_width": 28.6, "per_area_of_the_cross_section_per_fOhm_m2": 1.65, "the_bulk's_per_fOhm_m2": 2.04, "over_the_bulk's": 0.807, "quanta_with_the_chemical_potential_shifted_by_eV": {"-0.2": 31.9, "-0.1": 30.3, "+0.1": 29.3, "+0.2": 31.2}, "conductivity_over_the_bulk's_if_all_states_had_one_lifetime": 0.657}, "[001]": {"in_quanta_of_2e2_over_h_per_nm_of_width": 29.8, "per_area_of_the_cross_section_per_fOhm_m2": 1.72, "the_bulk's_per_fOhm_m2": 2.06, "over_the_bulk's": 0.835, "quanta_with_the_chemical_potential_shifted_by_eV": {"-0.2": 32.5, "-0.1": 31.3, "+0.1": 30.7, "+0.2": 33.0}, "conductivity_over_the_bulk's_if_all_states_had_one_lifetime": 0.657}}, "density_of_states_at_the_chemical_potential_per_eV_and_atom_of_the_conductor": 0.979, "the_bulk's_density_of_states": 0.895, "work_function_eV": 5.71, "excess_energy_eV_per_atom": 0.433, "excess_energy_per_nominal_surface_J_m2": 3.31}, "RPBE": {"lengths_scaled_by": 1.0091, "ballistic_conductance_along": {"[011]": {"in_quanta_of_2e2_over_h_per_nm_of_width": 28.5, "per_area_of_the_cross_section_per_fOhm_m2": 1.63, "the_bulk's_per_fOhm_m2": 1.99, "over_the_bulk's": 0.815, "quanta_with_the_chemical_potential_shifted_by_eV": {"-0.2": 31.4, "-0.1": 30.2, "+0.1": 29.1, "+0.2": 31.1}, "conductivity_over_the_bulk's_if_all_states_had_one_lifetime": 0.662}, "[001]": {"in_quanta_of_2e2_over_h_per_nm_of_width": 29.8, "per_area_of_the_cross_section_per_fOhm_m2": 1.7, "the_bulk's_per_fOhm_m2": 2.01, "over_the_bulk's": 0.845, "quanta_with_the_chemical_potential_shifted_by_eV": {"-0.2": 32.0, "-0.1": 31.2, "+0.1": 30.6, "+0.2": 33.0}, "conductivity_over_the_bulk's_if_all_states_had_one_lifetime": 0.662}}, "density_of_states_at_the_chemical_potential_per_eV_and_atom_of_the_conductor": 1.07, "the_bulk's_density_of_states": 0.967, "work_function_eV": 5.4, "excess_energy_eV_per_atom": 0.355, "excess_energy_per_nominal_surface_J_m2": 2.63}, "PBEsol+SOC": {"lengths_scaled_by": 0.9951, "ballistic_conductance_along": {"[011]": {"in_quanta_of_2e2_over_h_per_nm_of_width": 24.4, "per_area_of_the_cross_section_per_fOhm_m2": 1.41, "the_bulk's_per_fOhm_m2": 1.94, "over_the_bulk's": 0.725, "quanta_with_the_chemical_potential_shifted_by_eV": {"-0.2": 27.8, "-0.1": 25.8, "+0.1": 26.2, "+0.2": 26.2}, "conductivity_over_the_bulk's_if_all_states_had_one_lifetime": 0.568}, "[001]": {"in_quanta_of_2e2_over_h_per_nm_of_width": 25.9, "per_area_of_the_cross_section_per_fOhm_m2": 1.5, "the_bulk's_per_fOhm_m2": 1.95, "over_the_bulk's": 0.768, "quanta_with_the_chemical_potential_shifted_by_eV": {"-0.2": 29.3, "-0.1": 27.4, "+0.1": 27.6, "+0.2": 27.5}, "conductivity_over_the_bulk's_if_all_states_had_one_lifetime": 0.568}}, "density_of_states_at_the_chemical_potential_per_eV_and_atom_of_the_conductor": 0.938, "the_bulk's_density_of_states": 0.91}}, "agreement_on_the_conductance_per_area": {"[011]": {"range_across_methods_as_percent_of_their_mean": 16, "it_is": "below the bulk's in every method"}, "[001]": {"range_across_methods_as_percent_of_their_mean": 14, "it_is": "below the bulk's in every method"}}, "inside_the_film": {"about": "In r²SCAN. The shares of the conductance along [011] weigh each state by its projections on the atoms' spheres, which favour d orbitals.", "layers": 7, "spacings_of_the_top_layers_in_the_bulk_and_here_A": [[1.926, 1.822], [1.926, 1.941], [1.926, 1.928]], "percent_of_the_conductance_by_layer_from_the_top": [["Ir", 17.4], ["Ir", 13.2], ["Ir", 12.1], ["Ir", 14.5], ["Ir", 12.1], ["Ir", 13.2], ["Ir", 17.4]]}, "structure_in_r²SCAN": {"repeat_A": [[2.724, 0.0, 0.0], [0.0, 2.724, 0.0]], "currents'_directions": {"[011]": [1.0, 0.0, 0.0], "[001]": [0.707, 0.707, 0.0]}, "atoms_A": [["Ir", 0.0, 0.0, 7.608], ["Ir", 1.362, 1.362, 9.43], ["Ir", 0.0, 0.0, 11.372], ["Ir", 1.362, 1.362, 13.3], ["Ir", 0.0, 0.0, 15.228], ["Ir", 1.362, 1.362, 17.17], ["Ir", 0.0, 0.0, 18.992]]}, "run_times": ["r²SCAN relaxation of a bulk crystal, in VASP, 2 runs (1 atoms): 13 to 29 s each on 16 vCPUs (AMD EPYC).", "r²SCAN bands of a bulk crystal, in VASP (1 atoms): 200 s on 16 vCPUs (AMD EPYC).", "PBEsol relaxation of a bulk crystal, in VASP, 2 runs (1 atoms): 6 to 26 s each on 16 vCPUs (AMD EPYC).", "PBEsol bands of a bulk crystal, in VASP (1 atoms): 95 s on 16 vCPUs (AMD EPYC).", "RPBE relaxation of a bulk crystal, in VASP, 2 runs (1 atoms): 7 to 15 s each on 16 vCPUs (AMD EPYC).", "RPBE bands of a bulk crystal, in VASP (1 atoms): 379 s on 16 vCPUs (AMD EPYC).", "PBEsol bands with spin–orbit coupling of a bulk crystal, in VASP (1 atoms): 740 s on 16 vCPUs (AMD EPYC).", "PBEsol relaxation of a film, in VASP, 2 runs (7 atoms): 103 to 216 s each on 16 vCPUs (AMD EPYC, Intel Xeon).", "r²SCAN relaxation of a film, in VASP (7 atoms): 265 s on 16 vCPUs (AMD EPYC).", "r²SCAN single point of a film, in VASP, 2 runs (7 atoms): 352 to 398 s each on 16 vCPUs (AMD EPYC).", "r²SCAN bands of a film, in VASP (7 atoms): 2,250 s on 16 vCPUs (AMD EPYC).", "r²SCAN single point of a bulk crystal, in VASP (1 atoms): 42 s on 16 vCPUs (Intel Xeon).", "PBEsol bands of a film, in VASP (7 atoms): 1,237 s on 16 vCPUs (AMD EPYC).", "PBEsol single point of a bulk crystal, in VASP (1 atoms): 30 s on 16 vCPUs (Intel Xeon).", "RPBE bands of a film, in VASP (7 atoms): 1,100 s on 16 vCPUs (AMD EPYC).", "RPBE single point of a bulk crystal, in VASP (1 atoms): 15 s on 16 vCPUs (AMD EPYC).", "PBEsol bands with spin–orbit coupling of a film, in VASP (7 atoms): 4,509 s on 16 vCPUs (AMD EPYC)."]}